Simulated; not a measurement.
{"formula": "Hf3Re2Tl", "space_group": "P4/mmm", "property": "electric field gradients and quadrupole couplings", "method": {"name": "r²SCAN", "program": "dft", "known_error": "In our tests on 74 crystals, 83 quadrupole couplings of various elements lay typically 10% from the measured ones, and within 25% four times in five, though small ones can be far off."}, "notes": ["The gradients are for atoms at rest. Vzz is the tensor's principal value of largest size. A coupling is the size of eQVzz/h, for the isotope's tabulated quadrupole moment Q (Stone, IAEA, INDC(NDS)-0833, 2021). A site's number counts its element's sites in the structure's order. The gradients are calculated with harder PAW data than usual, which can change the gradients at elements other than Re by about a tenth.", "Spin–orbit coupling is left out, which can move the gradients at and beside Hf, Re and Tl. In our tests it moved some heavy elements' by next to nothing, and Bi's in Bi₂Se₃ by over half."], "caution": "Some of these results are doubtful; see the notes after them.", "values": {"sites": {"Hf1": {"Vzz_1e21_V_per_m2": -10.8, "asymmetry": 0.0, "isotope": "177Hf", "quadrupole_coupling_size_MHz": 879, "highest_NQR_line_MHz": 188}, "Hf2": {"Vzz_1e21_V_per_m2": 11.9, "asymmetry": 0.0, "isotope": "177Hf", "quadrupole_coupling_size_MHz": 971, "highest_NQR_line_MHz": 208}, "Re": {"Vzz_1e21_V_per_m2": 16.6, "asymmetry": 0.0, "Vzz_axis": "along c", "isotope": "187Re", "quadrupole_coupling_size_MHz": 779, "highest_NQR_line_MHz": 234}, "Tl": {"Vzz_1e21_V_per_m2": -4.48, "asymmetry": 0.0}}}, "structure": {"cell": {"a": 3.351, "c": 10.196}, "sites": [["Hf", "1a", 0, 0, 0], ["Hf", "2g", 0, 0, 0.3054], ["Re", "2h", 0.5, 0.5, 0.1637], ["Tl", "1d", 0.5, 0.5, 0.5]], "relaxed_in": "r²SCAN", "starting_structure": "a calculated one from the Alexandria database"}, "ground_state": {"method": "r²SCAN", "program": "dft", "energy_above_hull_meV_per_atom": 0, "magnetic_order": "none"}, "notes_on_the_results": {"notes": ["By Löwdin's projections, Re's d orbitals hold 6.12 electrons, and dxy + dx²−y² − (dxz + dyz)/2 − dz² is 0.00, with z along the axis of Vzz. These counts move charge from anions to cations, so they compare only between sites with like neighbours, and to about 0.03 electron. A positive imbalance makes Vzz more positive, but uneven p orbitals, which aren't counted, often outweigh it.", "At Hf1, Hf2 and Tl, a coarser mesh of k-points may change the gradient by up to a quarter, or by 0.04 × 10²¹ V/m² where it is small."]}, "run_times": {"this_property": ["r²SCAN single point with electric field gradients (6 atoms, 3,468 k-points, 800 eV cutoff): 42 s on 16 vCPUs (Intel Xeon).", "r²SCAN single point with electric field gradients (6 atoms, 1,568 k-points, 800 eV cutoff): 36 s on 4 vCPUs (AMD EPYC).", "r²SCAN single point (6 atoms, 768 k-points): 12 s on 4 vCPUs (AMD EPYC).", "Together these used 14 vCPU-minutes."]}}